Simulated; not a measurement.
{"formula": "LiTlCe2S4", "space_group": "Cmcm", "property": "relaxed structure and formation energy", "method": {"name": "r²SCAN+rVV10", "program": "our DFT code", "known_error": "On compounds with a large volume per atom in our tests, it missed measured formation enthalpies by 0.06 eV per atom and volumes by 1.7% on average. Its competing phases and elements may have used any of our builds. Put on one zero, their energies agreed within 0.13 meV per atom in nine of ten, but about one magnetic run in fifty ended in another state."}, "notes": ["A learned potential took the relaxation's first steps, and DFT finished it. No distortion of lower symmetry was looked for, except any that an order of spins or orbitals brings, so the crystal may be unstable against one.", "The values with spin–orbit coupling rest on a further run, with no atom moved and the spins started along c. All the others leave it out. In our tests on six compounds, our DFT code and VASP differed by 0.01 eV per atom on average in the coupling's effect on the formation energy.", "The hull is built from a list of measured and predicted phases of these elements, in the same method. Most of those were relaxed by a learned potential and then loosely by DFT, which in a few left the potential's cell as it was.", "Without spin–orbit coupling, which lowers free atoms of Tl, Pb, Bi and Po, the cohesive energy is too high.", "A label such as S1 counts that element's sites, in the structure's order.", "The formation energy is relative to bcc Li, hcp Tl, fcc Ce and orthorhombic S₈.", "Our list of phases has no other structure of this formula, so none was compared.", "r²SCAN leaves the 4f electron of trivalent Ce at the Fermi level, which can make an insulator a metal. A partly filled 4f shell has several states in r²SCAN, and a calculation can end in one that is up to 0.1 eV per atom above the lowest.", "Its gap is called direct or indirect in the zone of the magnetic cell, which is twice as large as the crystal's primitive cell and folds its bands.", "Beside the open 4f shell of trivalent Ce, Eu or Yb, the gap in r²SCAN+rVV10 usually opens at the 4f levels, and was 4 to 8 times too narrow in our tests on five oxides.", "r²SCAN+rVV10 can choose the wrong magnetic order, or give one to a crystal that really has none.", "The moment on Ce is the spin alone, without the orbital moment, which opposes the spin and is usually larger."], "caution": "Some of these results are doubtful; see the notes after them.", "values": {"formation_energy_eV_per_atom": -1.853, "energy_above_hull_meV_per_atom": 26, "cohesive_energy_eV_per_atom": 4.97, "band_gap_eV": 0.43, "gap_is_direct": false, "least_direct_gap_eV": 0.47, "density_g_per_cm3": 5.0, "volume_Å3_per_atom": 25.72, "magnetic_order": "antiferromagnetic", "kind_of_order_is_decided_in_this_method": false, "net_moment_μB_per_formula_unit": 0.0, "formation_energy_with_spin_orbit_eV_per_atom": -1.83, "band_gap_with_spin_orbit_eV": 0.39, "dimensions_of_bonding": 3, "is_polar": false, "nearest_neighbours_Å": {"Li–S": 2.38, "Ce–S": 2.83, "Tl–S": 3.21}, "neighbours": {"Li": "4 S (2 at 2.38 and 2 at 2.45 Å) [LiS₄ tetrahedron, angles 107 to 117°]", "Tl": "8 S (2 at 3.21, 4 at 3.45 and 2 at 3.83 Å) and 3 Li (1 at 3.72 and 2 at 3.81 Å) [1 more S at 4.47 Å]", "Ce": "6 S (4 at 2.83 and 2 at 2.92 Å) [CeS₆ octahedron, angles 84 to 96°]", "S1": "4 Ce at 2.92 Å and 2 Tl at 3.83 Å", "S2": "2 Li at 2.45 Å (117° apart), 2 Ce at 2.83 Å and 2 Tl at 3.21 Å", "S3": "1 Li at 2.38 Å, 3 Ce at 2.83 Å and 2 Tl at 3.45 Å"}, "shortest_distances_of_other_pairs_Å": {"Li–Ce": 3.45}, "lowest_mixture_of_other_formulas": [{"formula": "LiCeS2", "space_group": "Pnma", "share_of_atoms": 0.5, "formation_energy_eV_per_atom": -2.082, "structure_is_by_analogy": true}, {"formula": "TlCeS2", "space_group": "R-3m", "share_of_atoms": 0.5, "formation_energy_eV_per_atom": -1.677, "structure_is_by_analogy": true}], "energy_above_that_mixture_meV_per_atom": 26}, "structure": {"cell": {"a": 4.176, "b": 13.813, "c": 14.265}, "sites": [["Li", "4c", 0, 0.1673, 0.25], ["Tl", "4c", 0, 0.898, 0.25], ["Ce", "8f", 0, 0.3664, 0.5602], ["S", "4a", 0, 0, 0], ["S", "4c", 0, 0.5744, 0.25], ["S", "8f", 0, 0.2615, 0.1102]], "relaxed_in": "r²SCAN+rVV10", "before_relaxation": {"source": "a calculated one, made by putting other elements into a structure from the Materials Project or the Crystallography Open Database and relaxing it with the learned potential PET-OMat", "space_group": "Cmcm", "cell": {"a": 4.168, "b": 14.068, "c": 14.276}, "sites": [["Li", "4c", 0, 0.1687, 0.25], ["Tl", "4c", 0, 0.9017, 0.25], ["Ce", "8f", 0, 0.3678, 0.5582], ["S", "4a", 0, 0, 0], ["S", "4c", 0, 0.5768, 0.25], ["S", "8f", 0, 0.2585, 0.1078]]}}, "notes_on_the_results": {"notes": ["Through its 4 S, Li shares edges with 3 Tl and 4 Ce, and corners with 2 Li (Li–S–Li 117°), 2 Tl and 2 Ce. Through its 8 S, Tl shares faces with 2 Tl, edges with 3 Li and 10 Ce, and corners with 2 Li, 2 Tl and 4 Ce. Through its 6 S, Ce shares edges with 2 Li, 5 Tl and 5 Ce, and corners with 1 Li, 2 Tl and 3 Ce (Ce–S–Ce 146 to 180°).", "The magnetic order is undecided, since the lowest states are too close to rank with confidence.", "The magnetic order is in doubt, since the runs that ranked the orders may have filled the orbitals differently.", "Spin–orbit coupling changes the gap by at most a third, and on average narrows the direct gaps by under a third of the least one, so the bands are taken not to be inverted by it."]}, "run_times": {"relaxation_and_ground_state": ["The learned potential PET-MAD, first guess at the structure, which DFT may not use (16 atoms): 9 s on 4 vCPUs (AMD EPYC).", "Our DFT code, r²SCAN+rVV10 single point, 2 runs (16 atoms): 17 s (80 k-points, light settings) and 49 s (24 k-points, spin-polarised) on 4 vCPUs (Intel Xeon).", "Our DFT code, r²SCAN+rVV10 relaxation, 5 runs (spin-polarised): from 1.9 min (16 atoms, 240 k-points, 2 steps) to 26 min (16 atoms, 48 k-points, 13 steps) on 16 vCPUs, summing to 52 min.", "Our DFT code, r²SCAN+rVV10 relaxation (16 atoms, 96 k-points, spin-polarised, 15 steps): 34 min on 32 vCPUs (Intel Xeon).", "Our DFT code, r²SCAN+rVV10 single point, 14 runs (spin-polarised, light settings): from 45 s (16 atoms, 80 k-points) to 9.7 min (32 atoms, 48 k-points) on 16 vCPUs (Intel Xeon), summing to 52 min.", "Our DFT code, r²SCAN+rVV10 relaxation, with its SCF unconverged, 2 runs (16 atoms, spin-polarised): 5.0 min (48 k-points) and 6.7 min (96 k-points) on 16 vCPUs (Intel Xeon).", "Our DFT code, r²SCAN+rVV10 single point with band energies, 4 runs (32 atoms, spin-polarised): from 5.3 min (48 k-points, bands at 8 k-points) to 12 min (48 k-points, bands at 25 k-points) on 16 vCPUs, summing to 33 min.", "Our DFT code, r²SCAN+rVV10+SOC single point with band energies, 2 runs (32 atoms, 20 k-points): 3.1 min (with a search for the band edges over many further k-points) and 3.7 min (bands at 12 k-points) on 16 vCPUs (Intel Xeon).", "Together these used 60 vCPU-hours."]}}